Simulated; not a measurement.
{"formula": "KTlMn2Br6", "space_group": "C2/c", "property": "electric field gradients and quadrupole couplings", "method": {"name": "r²SCAN+U+rVV10 (U = 1.7 eV on Mn)", "program": "dft", "known_error": "In our tests on 74 crystals, none a known magnet or with a U, 83 quadrupole couplings lay typically 10% from the measured ones, but small ones can be far off, and in four salts with nearly degenerate d orbitals Fe's Mössbauer splittings were mostly 1.6 to 3 times too large."}, "notes": ["The gradients are for atoms at rest. Vzz is the tensor's principal value of largest size. A coupling is the size of eQVzz/h, for the isotope's tabulated quadrupole moment Q (Stone, IAEA, INDC(NDS)-0833, 2021). A site's number counts its element's sites in the structure's order.", "Spin–orbit coupling is left out, which can move the gradients at and beside Tl. In our tests it moved some heavy elements' by next to nothing, and Bi's in Bi₂Se₃ by over half.", "We haven't compared a gradient at Tl with measurement, so the known error doesn't cover it.", "The gradients are those of the magnetic state, whose order, uneven filling of the orbitals or slight distortion can give a site a gradient or an asymmetry that the structure's symmetry forbids. Where it makes a site's atoms differ, the largest is given. An NQR line leaves out the hyperfine field of that order, which would split it.", "The remaining notes are on the crystal's structure and ground state.", "In our tests on five chlorides and bromides, the gap in r²SCAN with a U was up to 1.5 eV too narrow.", "With spin–orbit coupling a gap in r²SCAN+U+rVV10 is usually too narrow, so it needn't be nearer the real one than the gap without.", "r²SCAN+U+rVV10 can choose the wrong magnetic order, or give one to a crystal that really has none."], "caution": "The crystal's structure or ground state is in some doubt; see the notes after the results.", "values": {"sites": {"K": {"Vzz_1e21_V_per_m2": -0.71, "asymmetry": 0.55, "isotope": "39K", "quadrupole_coupling_size_MHz": 1.03, "highest_NQR_line_MHz": 0.543}, "Tl": {"Vzz_1e21_V_per_m2": -4.09, "asymmetry": 0.27}, "Mn": {"Vzz_1e21_V_per_m2": 4.1, "asymmetry": 0.64, "isotope": "55Mn", "quadrupole_coupling_size_MHz": 32.8, "highest_NQR_line_MHz": 9.2}, "Br1": {"Vzz_1e21_V_per_m2": 17.1, "asymmetry": 0.07, "Vzz_axis": "towards a neighbouring Mn", "isotope": "79Br", "quadrupole_coupling_size_MHz": 128, "highest_NQR_line_MHz": 63.8}, "Br2": {"Vzz_1e21_V_per_m2": 16.3, "asymmetry": 0.19, "Vzz_axis": "towards a neighbouring Mn", "isotope": "79Br", "quadrupole_coupling_size_MHz": 122, "highest_NQR_line_MHz": 61.4}, "Br3": {"Vzz_1e21_V_per_m2": 18.0, "asymmetry": 0.61, "Vzz_axis": "at 25° to its shortest bond (to Mn)", "isotope": "79Br", "quadrupole_coupling_size_MHz": 135, "highest_NQR_line_MHz": 71.4}}}, "structure": {"cell": {"a": 14.953, "b": 11.758, "c": 7.732, "beta": 104.34}, "sites": [["K", "4e", 0, 0.1736, 0.25], ["Tl", "4e", 0, 0.5445, 0.25], ["Mn", "8f", 0.2024, 0.1095, 0.7347], ["Br", "8f", 0.1338, 0.3608, 0.1122], ["Br", "8f", 0.1374, 0.2923, 0.6014], ["Br", "8f", 0.1299, 0.0365, -0.0121]], "relaxed_in": "r²SCAN+U+rVV10 (U = 1.7 eV on Mn)", "starting_structure": "a calculated one from the Alexandria database"}, "ground_state": {"method": "r²SCAN+U+rVV10", "program": "dft", "energy_above_hull_meV_per_atom": 91, "magnetic_order": "antiferromagnetic"}, "notes_on_the_results": {"notes": ["By Löwdin's projections, Br1's p orbital along the axis of Vzz holds 1.76 electrons, and the two across it 1.89 each on average; Br2's p orbital along the axis of Vzz holds 1.77 electrons, and the two across it 1.91 each on average; Br3's p orbital along the axis of Vzz holds 1.80 electrons, and the two across it 1.92 each on average. These counts move charge from anions to cations, so they compare only between sites with like neighbours, and to about 0.03 electron. In our tests an imbalance of under 0.2 electron followed the gradient poorly.", "The remaining notes are on the crystal's structure and ground state.", "The crystal's relaxation moved far from the starting structure.", "The ground state's band edges weren't searched for again with spin–orbit coupling, so its gap with that may be too wide."]}, "run_times": {"this_property": ["r²SCAN+U+rVV10 single point with electric field gradients (40 atoms, 32 k-points, spin-polarised): 2.4 min on 16 vCPUs (Intel Xeon).", "r²SCAN+U+rVV10 single point (40 atoms, 32 k-points, spin-polarised): 3.2 min on 16 vCPUs (Intel Xeon).", "Together these used 91 vCPU-minutes."]}}